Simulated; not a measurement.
{"fragment": "CH2CNH", "formula": "C2H3N", "face": "RuAl(100)", "about": "Part of a network of reactions for the thermal atomic layer deposition of RuAl on itself. The slab was cut from the crystal at rev-vdW-DF2's lattice (a = 2.993 Å), and is 8.8 Å thick, with its lowest 57% of atoms held and Al outermost. In rev-vdW-DF2 it had the lowest surface energy of 8 endings of 5 low-index faces that aren't polar, each in its smallest cell, at chemical potentials midway between those of the film's equilibria with its two neighbouring solids. In rev-vdW-DF2's tests of this slab with Cl, CO and an adatom, a finer k-mesh than the energies' moved an energy of adsorption by up to 0.02 eV (0.9%), a wider cell (where the site was the same) by 0.02 eV (0.9%), and more held layers by 0.02 eV (1.2%), where the percentages are of those energies' mean size.", "method": "Plane-wave PAW DFT. rev-vdW-DF2 made the structures and vibrations, from starts that learned potentials proposed, and r²SCAN+rVV10, optB88-vdW and RPBE are single points on those structures. optB88-vdW is close kin to rev-vdW-DF2, so their agreement shows little, and RPBE has no dispersion, so it binds large fragments too weakly. A star marks what is adsorbed. Each fragment is alone in its cell on a clean face, where a film that grows is crowded and rough. Energies are electronic, with no zero-point energy unless they say so. The slab is Al48Ru36, with its lowest 48 atoms held, in a cell of 1.07 nm² by 25 Å, with a dipole correction. Its k-mesh is 2×2 shifted for structures and 3×3 for energies, which are extrapolated from a Gaussian smearing of 0.2 eV. Each energy had a search for lower electronic states. rev-vdW-DF2's also tested for a magnet, and the other methods have spin only where it found one. Free molecules and solids were relaxed in rev-vdW-DF2 too, in cells and meshes of their own, and each method has one cutoff for them and the slab. Atoms count as bonded within 1.22 times the sum of their covalent radii plus 0.1 Å, and hollows of different stacking aren't told apart. Wavenumbers are with the slab held still, so by the reduced mass the stretch of a bond to one of its atoms is too low, by up to about half where that atom is much the lighter.", "search": "The learned potential PET-MAD relaxed 112 starts, which were made by docking it at random sites. It then tried 64 changes to the lowest. Another learned potential relaxed 144 more starts. DFT relaxed 5 of the proposed structures.", "known_errors": ["Against 9 binding energies of H, O and small molecules on Ru, Rh and Ir, derived from measurements, the mean absolute error was 0.33 eV (29% of the mean size) in rev-vdW-DF2, 0.49 (43%) in r²SCAN+rVV10, 0.33 (29%) in optB88-vdW and 0.29 (25%) in RPBE. In rev-vdW-DF2, all of them were too strong. RPBE's error is mostly that of NH₃ and two alkanes, which it binds too weakly or not at all. In rev-vdW-DF2, 7 differences between them of over 0.2 eV (0.61 on average) were 25% off, and 100% had the right sign. So rev-vdW-DF2 missed our pass mark (0.2 eV and 25%, with differences under 50% off and 85% right in sign). Trends between faces are barely tested. No measured case had a halogen, a precursor or a large ligand, or was on Mo or a compound.", "A random 75 early fragments were searched again, about three times as hard and from another seed. In rev-vdW-DF2 that found a state over 0.1 eV lower (3% of a mean formation energy) in 6 of them, by at most 0.8 eV. The larger ones among them had had about 50 to 65 starts on PET-MAD, where later ones have 112."], "first_starts_that_became_something_else_on_PET-MAD": {"CH2CN* + H*": 3}, "adsorption_energy_eV": {"reaction": "CH2CNH(g) → CH2CNH*", "rev-vdW-DF2": -2.45, "r²SCAN+rVV10": -2.43, "optB88-vdW": -2.53, "RPBE": -1.77, "range": "0.76 eV, 33% of their mean size (0.10 eV without RPBE)", "signs": "agree"}, "formation_energy_eV": {"reaction": "2 CH4(g) + NH3(g) → CH2CNH* + 4 H2(g)", "rev-vdW-DF2": 1.85, "r²SCAN+rVV10": 2.34, "optB88-vdW": 1.7, "RPBE": 2.66, "range": "0.96 eV, 45% of their mean size (0.64 eV without RPBE)", "signs": "agree"}, "desorption": {"about": "Whole, by detailed balance with an ideal gas, assuming that every collision sticks with no barrier, on 15 sites a nm². It may react sooner. The adsorbate's atoms vibrate harmonically on a rigid slab, with imaginary modes and those under 50 cm⁻¹ raised to that, which understates the entropy of what is loosely bound.", "°C": [200, 300, 400], "rev-vdW-DF2_zero_point_change_on_adsorbing_eV": 0.09, "free_energy_of_adsorption_at_10_Pa_eV": {"rev-vdW-DF2": [-1.03, -0.75, -0.46], "r²SCAN+rVV10": [-1.01, -0.72, -0.44], "optB88-vdW": [-1.11, -0.82, -0.54], "RPBE": [-0.35, -0.06, 0.22]}, "log10_rate_constant_per_s": {"rev-vdW-DF2": [-6.9, -2.5, 0.6], "r²SCAN+rVV10": [-6.6, -2.3, 0.7], "optB88-vdW": [-7.7, -3.2, 0.0], "RPBE": [0.4, 3.5, 5.7], "range": [8.1, 6.7, 5.7], "range_without_RPBE": [1.1, 0.9, 0.7]}}, "in_rev-vdW-DF2": {"bonded": "C to 1 Al (×2); N to 1 Al", "bonds_to_the_slab_Å": {"C1–Al(s)": [2.21], "C4–Al(s)": [2.05], "N5–Al(s)": [1.96]}, "own_bonds_Å": {"C1–H2": 1.1, "C1–H3": 1.1, "C1–C4": 1.43, "C4–N5": 1.34, "N5–H6": 1.03}, "bader_charge_e": -1.64, "bader_charges_e": {"C1": -0.49, "H2": 0.01, "H3": -0.01, "C4": -0.06, "N5": -1.39, "H6": 0.32}, "work_function_eV": {"clean": 3.36, "with_it": 3.55}, "largest_move_of_a_slab_atom_Å": 0.23, "wavenumbers_cm-1": "162 184 255 314 379 425 593 689 748 846 990 1103 1292 1336 1418 2927 3023 3252", "poses_and_their_eV_above_it_on_the_structures_mesh": [["C to 1 Al (×2); N to 1 Al", 0.0], ["C to 1 Al; N to 1 Al", 0.37], ["C to 1 Al; C to 3 Al and 1 Ru; N to 1 Al", 0.52]], "structure_Å": "C1 0.00 0.00 2.26; H2 0.86 -0.64 2.52; H3 -0.14 0.85 2.95; C4 -1.16 -0.68 1.76; N5 -2.41 -0.20 1.89; H6 -2.51 0.58 2.57; Al(s) 0.64 0.54 0.22; Al(s) -0.95 -1.90 0.13; Al(s) -3.37 -0.26 0.19"}, "run_times": ["a search for a fragment's poses with the learned potential PET-MAD (90 atoms): 422 s on 16 vCPUs (Intel Xeon).", "relaxations with a learned potential, and not DFT (90 atoms): 16 s on one shared H100.", "rev-vdW-DF2 relaxation of a slab, 6 runs (84 to 90 atoms): 28 to 253 s each on 16 vCPUs (AMD EPYC, Intel Xeon).", "rev-vdW-DF2 single point on a slab, with a search for lower electronic states, 3 runs (84 to 90 atoms): 19 to 195 s each on 16 vCPUs (AMD EPYC).", "r²SCAN+rVV10 single point on a slab, with a search for lower electronic states, 2 runs (84 to 90 atoms): 89 to 144 s each on 16 vCPUs (AMD EPYC).", "optB88-vdW single point on a slab, with a search for lower electronic states, 2 runs (84 to 90 atoms): 38 to 42 s each on 16 vCPUs (AMD EPYC).", "RPBE single point on a slab, with a search for lower electronic states, 2 runs (84 to 90 atoms): 21 to 95 s each on 16 vCPUs (AMD EPYC, Intel Xeon).", "rev-vdW-DF2 force constants of an adsorbate by finite differences in the DFT code (90 atoms): 379 s on 16 vCPUs (AMD EPYC)."]}